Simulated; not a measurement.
{"formula": "Cd3O2S", "space_group": "Cc", "property": "point defect", "of": {"defect": "Cd vacancy", "site": ["Cd", "4a", 0.0561, 0.2263, 0.5059]}, "method": {"name": "r²SCAN supercell at one k-point, searched from several starting structures in PBEsol, corrected for its size, and set against HSE06's band edges", "program": "VASP 6.6.1, with our DFT code for the band edges and the permittivity, and pydefect 0.10.1 for the correction"}, "notes": ["Charges from +4 to −2 were calculated, in a supercell of 48 atoms whose images lie 9.9 Å apart. There, at one mean-value k-point, away from Γ, VASP relaxed 50 defect structures with PBEsol, and then, with r²SCAN, the best at each charge that the defect held. A relaxation stops, often at its first step in the second functional, once it is predicted to gain under 4 meV more in the first or 8 meV in the second, and that gain is counted. One that runs out of steps may have up to 50 meV left. The size correction (after Kumagai and Oba) uses a static permittivity of 10.9 to 11.1 by axis, from our DFT code's perturbation theory with r²SCAN. That functional gives this crystal a direct gap of only 0.42 eV, so the permittivity is a rough one, from a coarse k-mesh that avoids the points of high symmetry. Of three sites it is on the one that is lowest at a charge of −2, by 0.07 and 0.23 eV in PBEsol. Its other charges were started only there, and on another site its levels may differ.", "The remaining notes are on the crystal's structure and ground state.", "The gap of an oxide of Zn, Cd, In or tetravalent Sn in r²SCAN is often half the real one."], "caution": "Some of these results are doubtful; see the notes after them.", "values": {"host_band_gap_eV": 1.14, "stable_charges": [4, 3, 2, 1, 0], "further_charges_may_be_stable": true, "transition_levels": [{"charges": "+4/+3", "above_valence_band_eV": 0.93, "below_conduction_band_eV": 0.21, "kind": "shallow donor"}, {"charges": "+3/+2", "above_valence_band_eV": 1.02, "below_conduction_band_eV": 0.12, "kind": "shallow donor"}, {"charges": "+2/+1", "above_valence_band_eV": 1.09, "below_conduction_band_eV": 0.05, "kind": "shallow donor"}, {"charges": "+1/0", "above_valence_band_eV": 1.13, "below_conduction_band_eV": 0.01, "kind": "shallow donor"}], "formation_energy_with_fermi_level_at_valence_band_top_eV": {"+4": -1.78, "+3": -0.84, "+2": 0.18, "+1": 1.27, "0": 2.4}, "formation_energy_with_fermi_level_in_mid_gap_eV": 0.51, "growth_for_these_energies": {"favours_the_defect": "most", "chemical_potentials_from_elements_at_0_K_eV": {"Cd": -0.61}, "in_equilibrium_with": ["the phases into which the crystal would decompose, in its place", "solid CdO from the Materials Project", "solid CdS from the Materials Project", "solid Cd₃O₂(SO₄) from OQMD"]}, "opposite_growth": {"chemical_potentials_from_elements_at_0_K_eV": {"Cd": 0.0}, "in_equilibrium_with": ["the phases into which the crystal would decompose, in its place", "elemental Cd"], "adds_to_formation_energy_eV": 0.61}}, "structure": {"cell": {"a": 6.493, "b": 11.371, "c": 6.449, "beta": 108.76}, "sites": [["Cd", "4a", 0, 0.0804, 0], ["Cd", "4a", 0.0561, 0.2263, 0.5059], ["Cd", "4a", 0.0568, 0.3956, 0.0427], ["O", "4a", 0.4116, 0.2587, 0.6427], ["O", "4a", 0.4101, 0.4185, 0.1387], ["S", "4a", 0.4112, 0.0903, 0.1324]], "relaxed_in": "r²SCAN", "starting_structure": "a calculated one from the Alexandria database"}, "ground_state": {"method": "r²SCAN", "program": "our DFT code", "energy_above_hull_meV_per_atom": 88, "magnetic_order": "none"}, "notes_on_the_results": {"notes": ["Aligned by the mean electrostatic potential, HSE06's valence-band top lies 0.50 eV below r²SCAN's, and its conduction-band bottom 0.24 eV above r²SCAN's, whose gap is 0.41 eV with the supercell's settings. Unless it is said below, a deep level stays put while those edges move, so its depth changes by that edge's shift.", "The level (+4/+3) is shallow: no deeper state of its electron was found by a search that began in PBEsol, and a hydrogen-like model with a calculated band mass of 0.11 free-electron masses binds it by roughly 0.21 eV. The level (+3/+2) is shallow: no deeper state of its electron was found by a search that began in PBEsol, and a hydrogen-like model with a calculated band mass of 0.11 free-electron masses binds it by roughly 0.12 eV. The level (+2/+1) is shallow: no deeper state of its electron was found by a search that began in PBEsol, and a hydrogen-like model with a calculated band mass of 0.11 free-electron masses binds it by roughly 0.052 eV. The level (+1/0) is shallow: no deeper state of its electron was found by a search that began in PBEsol, and a hydrogen-like model with a calculated band mass of 0.11 free-electron masses binds it by roughly 0.013 eV.", "At a charge of +4, one S atom nearby moves 2.5 Å, into the empty site, and then has 3 O at 1.51 to 1.60 Å.", "At a charge of +2 it or the atoms near it can rearrange, but the best such structure that was found misses being stable by 0.76 eV where it comes nearest: one S atom nearby moves 2.0 Å towards the site, and then has 2 O at 1.61 to 1.66 Å.", "These energies put the crystal 88 meV per atom above its competing phases of other formulas, so it is taken as level with them, which narrows the chemical potentials' range or fixes them.", "At a charge of +2 at least one starting structure didn't settle, or rearranged the whole cell, and is left out. At a charge of 0 or above, the vacancy's holes can bond the anions around it in many ways. So further starting structures brought those anions together, or moved one towards the empty site. The most promising new structures, if any, were also relaxed in r²SCAN, and count where it finds them clearly lower. A still lower one isn't ruled out.", "With the Fermi level at the valence-band top, S on Cd's site and a distant vacancy of S together cost 0.8 eV less, so there this vacancy may turn into such a pair.", "With the Fermi level at the valence-band top, the formation energy is 5.49 eV at a charge of −1 and 6.00 eV at −2. By these runs those charges are never stable, and in a larger cell the defect may not keep them.", "O₂ is taken as no richer than at 1000 K and 1 bar, and all else is at 0 K. With the Fermi level less than 0.44 eV above the valence-band top its energy is below zero, so it would form until it had pushed the Fermi level back. No growth is in equilibrium with so unstable a crystal. Its own atoms' chemical potentials are on average 0.09 eV higher than those that are used, and one element's may be many times that, which would shift the formation energies, but not the levels.", "The size correction reaches 2.0 eV, so the energy at a charge of +4 is less sure. At a charge of +4 it has in effect become S on Cd's site beside a vacancy of S. No barrier to that change was calculated, so a plain vacancy may persist, with other levels. Only the nearest neighbours are listed, so longer bonds may be left out."], "on_the_method": {"known_error": "This sort of defect wasn't checked systematically, but donors' levels deeper than 0.1 eV were 0.4 eV from measured ones on average, and anion vacancies' 0.6 eV; formation energies were 0.5 eV off for Schottky and Frenkel pairs, nearly all in halides, and a like calculation of neutral oxygen vacancies was 0.8 eV off."}}, "run_times": {"this_property": ["Our DFT code, r²SCAN single point (12 atoms, 36 k-points): 7 s on 4 vCPUs (AMD EPYC 9R45).", "Our DFT code, HSE06 single point (12 atoms, 80 k-points): 84 s on 16 vCPUs (Intel Xeon).", "Our DFT code, r²SCAN single point with band energies (12 atoms, 100 k-points, bands at 4 k-points): 21 s on 4 vCPUs (Intel Xeon 6975P-C).", "Our DFT code, r²SCAN DFPT permittivity and Born charges with their ground state (12 atoms, 36 k-points): 15 min on 4 vCPUs (Intel Xeon Platinum 8488C).", "Our DFT code, r²SCAN DFPT Γ-point phonons with their ground state (12 atoms, 36 k-points): 75 min on 4 vCPUs (Intel Xeon 6975P-C).", "pydefect, finite-size charge corrections, 46 runs: 2 to 3 s each on 4 vCPUs, summing to 1.9 min.", "Its runs, timed or not, include those on the perfect crystal, and any on an element, but not those behind its hull of competing phases."]}}